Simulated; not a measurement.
{"formula": "Rb3NaCe3S8", "space_group": "R-3m", "property": "refractive index and optical absorption", "method": {"name": "r²SCAN+rVV10 by independent particles, moved to HSE06's gap, without excitons, local fields, phonons or spin–orbit coupling", "program": "dft", "known_error": "In our tests on 54 crystals with direct gaps over 1.2 eV, it missed the refractive index measured below the gap by 3% on average, while Abbe numbers were about a quarter too high, and absorption near the edge was often only half the measured."}, "notes": ["r²SCAN+rVV10 misplaces the f levels of Ce, so the transitions from or to them are unreliable.", "The onsets share the error of HSE06's gap. In our three tests on gaps that end in an empty f level, HSE06 without spin–orbit coupling lay 0 to 1.1 eV above the measured optical gap.", "Coordinates of k are in the reciprocal axes of the conventional cell.", "The remaining notes are on the crystal's structure and ground state.", "r²SCAN leaves the 4f electron of trivalent Ce at the Fermi level, which can make an insulator a metal. A partly filled 4f shell has several states in r²SCAN, and a calculation can end in one that is up to 0.1 eV per atom above the lowest.", "The gap in r²SCAN+rVV10 is typically 20 to 30% too narrow, by our tests."], "caution": "Some of these results are doubtful; see the notes after them.", "values": {"refractive_index_at_long_wavelengths": 2.29, "electronic_permittivity": 5.23, "refractive_index_at_589_nm": 2.81, "refractive_index_at_589_nm_by_polarisation": {"across c": 3.02, "along c": 2.33}, "birefringence_at_long_wavelengths": 0.254, "birefringence_at_589_nm": 0.693, "abbe_number": null, "onset_of_direct_absorption_at_1_per_μm_eV": 2.1, "onset_above_band_gap_eV": 0.11, "onset_of_direct_absorption_at_10_per_μm_eV": 2.57, "direct_absorption_at_589_nm_per_μm": 1.4, "efficiency_of_an_ideal_solar_cell_0.5_μm_thick_by_direct_absorption_percent": 19.6}, "structure": {"cell": {"a": 8.208, "c": 22.666}, "sites": [["Rb", "9d", 0.5, 0, 0.5], ["Na", "3a", 0, 0, 0], ["Ce", "9e", 0.5, 0, 0], ["S", "6c", 0, 0, 0.2676], ["S", "18h", 0.1562, 0.8438, 0.6036]], "relaxed_in": "r²SCAN+rVV10", "starting_structure": "a calculated one from the Alexandria database"}, "ground_state": {"method": "r²SCAN+rVV10", "program": "dft", "energy_above_hull_meV_per_atom": 68, "magnetic_order": "none"}, "notes_on_the_results": {"notes": ["Every transition is moved up by 0.92 eV, which makes the least direct gap 2.05 eV, as in HSE06. The band gap in HSE06 is 1.98 eV, and without phonons nothing is absorbed between the two.", "The transition across r²SCAN+rVV10's least direct gap, at the zone-boundary point k = (0, 0.5, 1), is forbidden or nearly so: its Kane energy 2|p|²/m is under 0.01 eV. The first transition at that point whose mean Kane energy is 1 eV or more lies 2.53 eV higher.", "Some polarisation reaches 1 per μm at 2.09 eV, and at 2.19 eV all of them do, a spread of 0.09 eV. By axis, it is first reached at 2.09 eV across c and 2.19 eV along c.", "Up to 9 eV, the mean ε₂, smoothed by 0.1 eV, has 6 peaks, of which the lowest in energy and the most prominent are 4.2 at 2.8 eV, 4.1 at 4.0 eV, 4.8 at 4.8 eV and 3.2 at 5.9 eV.", "Light of 589 nm lies above the direct gap, so the index there is the real part of a complex one, which we haven't tested and which can change fast with the wavelength. The mean index rises by 0.3496 from 656 to 486 nm, for an Abbe number of 5.2, which doesn't count, since the crystal absorbs at or near those wavelengths.", "Sunlight (AM1.5G) offers 15.0 mA/cm² above the band gap of 1.98 eV, of which a film 500 nm thick on a mirror, with no reflection at its front, absorbs 12.7 by direct transitions. With only the radiative loss of a perfect absorber with that gap, a film's efficiency would be 19.6%.", "Spin–orbit coupling, which is left out, narrows the least direct gap by 0.11 eV, and may move the onsets by as much.", "The remaining notes are on the crystal's structure and ground state.", "Its Ce comes out tetravalent, with no moment, which is doubtful in a compound without N, O, F or Cl: in our tests Ce was trivalent in all 30 such compounds that had a gap and a measured structure, though most of their formulas ask for that. So the real crystal, if it exists, may have moments on Ce, and then a narrower gap or none, whatever the method's usual error."]}, "run_times": {"this_property": ["HSE06 single point with band energies (15 atoms, 50 k-points, bands at 2 k-points): 2.6 min on 16 vCPUs (Intel Xeon).", "r²SCAN+rVV10 single point with independent-particle optics (15 atoms, 50 k-points, 174 bands, k·p interpolation between the k-points): 1.8 min on 4 vCPUs (Intel Xeon).", "r²SCAN+rVV10 single point with independent-particle optics (15 atoms, 50 k-points, 1 k-point for the optics, 60 empty bands): 69 s on 4 vCPUs (Intel Xeon).", "Together these used 53 vCPU-minutes."]}}